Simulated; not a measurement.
{"formula": "ScHfPd2Al4", "space_group": "Amm2", "property": "Bader charges", "method": {"name": "r²SCAN, with Bader's analysis of the density", "program": "our DFT code", "known_error": "In our tests on over 100 crystals, our DFT code's and VASP's mean charges of an element differed by 0.01 e in the median, and by about 0.3 e at most, in perchlorates, where our DFT code's match a calculation with all the electrons."}, "notes": ["Sites are numbered by element in the order of the structure's list, and are given only where an element's atoms differ by 0.05 e or more.", "A Bader charge is not an oxidation state: in a salt it's usually smaller, and in an alloy it also counts how the atoms share the space.", "Our own script averages the atoms' charges, and gives any maximum of the density on a bond between two like atoms of a non-metal or metalloid to those atoms.", "Electrons between the atoms, as in an electride, count as an atom's unless the density has a maximum there.", "The values leave out spin–orbit coupling."], "structure": {"cell": {"a": 6.592, "b": 4.208, "c": 9.773}, "sites": [["Sc", "2a", 0, 0, 0], ["Hf", "2b", 0.5, 0, 0.1461], ["Pd", "2a", 0, 0, 0.2796], ["Pd", "2b", 0.5, 0, 0.8656], ["Al", "4c", 0.2026, 0, 0.7068], ["Al", "4c", 0.3001, 0, 0.438]], "relaxed_in": "r²SCAN", "starting_structure": "a calculated one from the Open Quantum Materials Database"}, "values": {"mean_charges_e": {"Sc": 1.55, "Hf": 1.42, "Pd": -3.26, "Al": 0.89}, "charges_of_unlike_sites_e": {"Pd1": -3.15, "Pd2": -3.36, "Al1": 0.83, "Al2": 0.94}, "mean_basin_volumes_Å3": {"Sc": 11.6, "Hf": 16.0, "Pd": 29.7, "Al": 12.1}}, "ground_state": {"method": "r²SCAN", "program": "our DFT code", "energy_above_hull_meV_per_atom": 25, "magnetic_order": "none"}, "run_times": {"this_property": ["Our DFT code, r²SCAN single point with Bader charges (8 atoms, 750 k-points): 58 s on 4 vCPUs (AMD EPYC)."]}}